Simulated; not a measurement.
{"formula": "BiZrGe2O8", "space_group": "I-4m2", "property": "orbital make-up of the electronic states", "method": {"name": "r²SCAN, with Löwdin's projections of the states", "program": "our DFT code", "known_error": "In our tests on 61 crystals, our DFT code and VASP agreed within 0.05 eV on a centre and 1 point on a share nine times in ten, but another choice of orbitals often changes a share by 10 to 60% of itself, and typically moves a centre by 0.1 eV, or by 0.3 for an early metal's d and 0.7 for a metal's p."}, "notes": ["Our DFT code projects the states on free atoms' orbitals, made orthogonal by Löwdin's method, and our own script averages over energy, so counts and shares are approximate.", "A shell's centre is the mean energy of the middle 80% of its filled states, over all its element's atoms, and its marks are the means around their 10% and 90% points. Its count includes its share of the bonds, so a formally empty shell has one too.", "What a shell has below the lowest energy that is counted, as in the 2s bands of N, O and F, is left out, so its count can be short.", "Energies are from the Fermi level, and states are counted down to −12 eV, or −17 for Bi 6s and Ge 4s. A shell may have gaps between its marks, so its centre is a mean and needn't be a level. Weight in a distant band can pull a mark far out, and the centre too.", "Densities of states are of both spins, and are converged to about 5%, except beside narrow peaks and in dips. Those at the Fermi level are averaged over about 0.1 eV, so beside a steep edge they take in its tail.", "The rest of the states lies in shells that aren't named, such as most elements' outer s, or in no orbital, as between the atoms. Most metals' empty p shells aren't projected on, so their neighbours' counts and shares take in part of that weight.", "These states are calculated without spin–orbit coupling, which would split Bi 6p."], "caution": "The crystal's structure or ground state is in some doubt; see the notes after the results.", "values": {"filled_shells": {"Bi 6s": {"electrons_per_atom": 1.5, "centre_eV": -8.53, "lower_mark_eV": -10.7, "upper_mark_eV": -0.4}, "Bi 6p": {"electrons_per_atom": 1.1, "centre_eV": -5.02, "lower_mark_eV": -7.4, "upper_mark_eV": -2.8}, "Zr 4d": {"electrons_per_atom": 1.7, "centre_eV": -4.23, "lower_mark_eV": -6.6, "upper_mark_eV": -2.5}, "Ge 4s": {"electrons_per_atom": 0.5, "centre_eV": -7.87, "lower_mark_eV": -9.3, "upper_mark_eV": -5.6}, "Ge 4p": {"electrons_per_atom": 0.9, "centre_eV": -4.94, "lower_mark_eV": -6.4, "upper_mark_eV": -3.2}, "O 2p": {"electrons_per_atom": 5.0, "centre_eV": -3.41, "lower_mark_eV": -6.6, "upper_mark_eV": -1.7}}, "states_at_the_fermi_level_per_eV_per_atom": 0.19, "mean_states_per_eV_per_atom_in_ranges_from_the_fermi_level": {"−1.5 to 0 eV": 0.077, "−0.3 to 0 eV": 0.14, "0 to 0.3 eV": 0.18, "0 to 1.5 eV": 0.055}, "shares_at_the_fermi_level_percent": {"O 2p": 66, "Bi 6s": 27, "Ge 4p": 1, "Zr 4d": 1, "Bi 6p": 1, "Ge 4s": 1, "the rest": 4}, "states_at_the_fermi_level_per_eV_per_atom_of_its_element": {"Bi 6s": 0.62, "Bi 6p": 0.015, "Zr 4d": 0.015, "Ge 4s": 0.006, "Ge 4p": 0.012, "O 2p": 0.19}}, "structure": {"cell": {"a": 6.849, "c": 6.388}, "sites": [["Bi", "2a", 0, 0, 0], ["Zr", "2c", 0, 0.5, 0.25], ["Ge", "2b", 0, 0, 0.5], ["Ge", "2d", 0, 0.5, 0.75], ["O", "8i", 0.1921, 0, 0.6816], ["O", "8i", 0.3224, 0, 0.0533]], "relaxed_in": "r²SCAN", "starting_structure": "a calculated one from the Alexandria database"}, "ground_state": {"method": "r²SCAN", "program": "our DFT code", "energy_above_hull_meV_per_atom": 93, "magnetic_order": "none"}, "notes_on_the_results": {"notes": ["Within 1.5 eV of the Fermi level the density of states, per eV and atom and averaged over about 0.1 eV, is highest (0.43) at the lower end of that range. Within 1.5 eV of the Fermi level it is lowest (0.000) at the upper end of that range.", "The remaining notes are on the crystal's structure and ground state.", "The ground state's Fermi level lies about 0.7 eV below a gap of about 3.0 eV, with 1 hole between them for every 12 atoms.", "By the formula's charges, its Bi has a partly filled s shell, so in the real crystal those ions may split into two valences and open a gap. In our tests BaBiO₃, SrBiO₃ and BiO₂ were metals with one Bi site, but had gaps in lower forms with two."]}, "run_times": {"this_property": ["Our DFT code, r²SCAN single point with density of states (12 atoms, 8×8×8 k-mesh, 14×14×14 k-mesh for the density of states): 37 s on 16 vCPUs (AMD EPYC)."]}}